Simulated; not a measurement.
{"formula": "Ba2Rh2Sb", "space_group": "C2/c", "property": "Mössbauer parameters", "of": {"nucleus": "121Sb"}, "method": {"name": "r²SCAN+rVV10", "program": "dft", "known_error": "In our tests its isomer shifts missed 16 measured ones by 0.5 mm/s on average, and its quadrupole couplings missed 83 measured ones of various elements, three of them Sb's, by 10% in the median."}, "notes": ["The parameters are for atoms at rest. Velocities are for the γ ray of 37.13 keV. The coupling is eQVzz, for the ground level's tabulated quadrupole moment Q of −543 mb (Stone, IAEA, INDC(NDS)-0833, 2021).", "The isomer shift is against InSb, from the density at the nucleus by a straight line that is fitted to the measured shifts of 16 sites. In our tests that line put InSb itself at +0.47 mm/s, and not at zero. How well it ranks similar crystals hasn't been tested.", "Spin–orbit coupling is left out, which can move the gradients at and beside Sb. In our tests it moved some heavy elements' by next to nothing, and Bi's in Bi₂Se₃ by over half."], "structure": {"cell": {"a": 10.266, "b": 6.255, "c": 8.259, "beta": 101.93}, "sites": [["Ba", "8f", 0.1456, 0.1331, 0.1429], ["Rh", "8f", 0.1318, 0.3665, 0.4992], ["Sb", "4e", 0, 0.6064, 0.25]], "relaxed_in": "r²SCAN+rVV10", "starting_structure": "a calculated one from the Alexandria database"}, "values": {"sites": {"Sb": {"isomer_shift_mm_per_s": 1.49, "quadrupole_coupling_mm_per_s": 0.86, "Vzz_1e21_V_per_m2": -1.97, "asymmetry": 0.6, "Vzz_axis": "along b"}}}, "ground_state": {"method": "r²SCAN+rVV10", "program": "dft", "energy_above_hull_meV_per_atom": 78, "magnetic_order": "none"}, "notes_on_the_results": {"notes": ["By Löwdin's projections, Sb's valence shell holds 1.47 s and 3.39 p electrons, of which the p orbital along the axis of Vzz holds 1.16 electrons, and the two across it 1.11 each on average. These counts move charge from anions to cations, so they compare only between sites with like neighbours, and to about 0.03 electron. In our tests an imbalance of under 0.2 electron followed the gradient poorly. In a few test crystals an s electron was worth about −19 mm/s of shift, and a p electron +1."]}, "run_times": {"this_property": ["r²SCAN+rVV10 single point with electric field gradients, 2 runs (10 atoms): 30 s (784 k-points) and 48 s (1,568 k-points) on 16 vCPUs (AMD EPYC).", "r²SCAN+rVV10 single point (10 atoms, 320 k-points): 18 s on 16 vCPUs (AMD EPYC).", "Together these used 26 vCPU-minutes."]}}